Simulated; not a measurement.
{"formula": "Ba2SrNbO6", "space_group": "C2/m", "property": "relaxed structure and formation energy", "method": {"name": "r²SCAN", "program": "dft", "known_error": "On oxides and halides in our tests, it missed measured formation enthalpies by 0.07 eV per atom and volumes by 1% on average. Its competing phases and elements may have used any of our builds. Put on one zero, their energies agreed within 0.13 meV per atom in nine of ten, but about one magnetic run in fifty ended in another state."}, "notes": ["A learned potential took the relaxation's first steps, and DFT finished it. No distortion of lower symmetry was looked for, except any that an order of spins or orbitals brings, so the crystal may be unstable against one.", "The hull is built from a list of measured and predicted phases of these elements, in the same method. Most of those were relaxed by a learned potential and then loosely by DFT, which in a few left the potential's cell as it was.", "In our tests the cohesive energies of 22 transition metals missed by 0.4 eV per atom on average, and a compound carries its elements' errors in proportion.", "The states at the Fermi level are averaged over about 0.1 eV.", "A label such as O1 counts that element's sites, in the structure's order.", "Through its 9 O, Ba shares faces with 1 Ba, 1 Sr and 2 Nb, edges with 4 Ba, 3 Sr and 1 Nb, and corners with 6 Ba and 1 Nb. Through its 6 O, Sr shares faces with 2 Ba, edges with 6 Ba, and corners with 6 Nb. Through its 6 O, Nb shares faces with 4 Ba, edges with 2 Ba, and corners with 2 Ba and 6 Sr.", "The formation energy is relative to bcc Ba, fcc Sr (ferromagnetic in r²SCAN, unlike the real metal; the moments lower that metal by about 8 meV per Sr atom), bcc Nb and O₂ molecules.", "Our list of phases has no other structure of this formula, so none was compared.", "r²SCAN can give a metal moments that are too large, or that the real one lacks, and can choose the wrong order."], "caution": "Some of these results are doubtful; see the notes after them.", "structure": {"cell": {"a": 10.529, "b": 6.097, "c": 6.206, "beta": 124.59}, "sites": [["Ba", "4i", 0.2456, 0, 0.7343], ["Sr", "2a", 0, 0, 0], ["Nb", "2d", 0, 0.5, 0.5], ["O", "4i", 0.2792, 0, 0.1958], ["O", "8j", 0.0485, 0.2708, 0.3282]], "relaxed_in": "r²SCAN", "before_relaxation": {"source": "a calculated one from the Alexandria database", "space_group": "C2/m", "cell": {"a": 10.664, "b": 6.175, "c": 6.273, "beta": 124.49}, "sites": [["Ba", "4i", 0.2455, 0, 0.733], ["Sr", "2a", 0, 0, 0], ["Nb", "2d", 0, 0.5, 0.5], ["O", "4i", 0.2787, 0, 0.1942], ["O", "8j", 0.049, 0.27, 0.3277]]}}, "values": {"formation_energy_eV_per_atom": -2.907, "energy_above_hull_meV_per_atom": 93, "cohesive_energy_eV_per_atom": 5.84, "band_gap_eV": 0.0, "states_at_fermi_level_per_eV_per_atom": 0.62, "unenhanced_sommerfeld_coefficient_mJ_per_K2_per_mol_of_atoms": 1.47, "density_g_per_cm3": 5.58, "volume_Å3_per_atom": 16.4, "magnetic_order": "ferromagnetic", "kind_of_order_is_decided_in_this_method": false, "net_moment_μB_per_formula_unit": 1.0, "dimensions_of_bonding": 3, "is_polar": false, "nearest_neighbours_Å": {"Nb–O": 1.99, "Sr–O": 2.44, "Ba–O": 2.68}, "neighbours": {"Ba": "9 O at 2.68 to 3.33 Å [3 more O at 3.52 to 3.55 Å]", "Sr": "6 O (4 at 2.44 and 2 at 2.46 Å) [SrO₆ octahedron, angles 85 to 95°]", "Nb": "6 O (4 at 1.99 and 2 at 2.00 Å) [NbO₆ octahedron]", "O1": "1 Nb at 2.00 Å, 1 Sr at 2.46 Å and 3 Ba (1 at 2.68 and 2 at 3.11 Å)", "O2": "1 Nb at 1.99 Å, 1 Sr at 2.44 Å and 3 Ba (1 at 2.73, 1 at 2.79 and 1 at 3.33 Å)"}, "shortest_distances_of_other_pairs_Å": {"Ba–Nb": 3.7, "Ba–Sr": 3.75}, "lowest_mixture_of_other_formulas": [{"formula": "Ba3SrNb2O9", "space_group": "P6_3/m", "share_of_atoms": 0.75, "formation_energy_eV_per_atom": -3.185, "structure_is_from": "the Materials Project"}, {"formula": "BaO2", "space_group": "I4/mmm", "share_of_atoms": 0.15, "formation_energy_eV_per_atom": -2.087, "structure_is_from": "the Materials Project"}, {"formula": "SrO", "space_group": "Fm-3m", "share_of_atoms": 0.1, "formation_energy_eV_per_atom": -2.976, "structure_is_from": "the Materials Project"}], "energy_above_that_mixture_meV_per_atom": 93}, "notes_on_the_results": {"notes": ["The magnetic order is undecided, since the lowest states are too close to rank with confidence.", "The crystal's carriers and moments are those of holes in its anions' p bands. A functional without exact exchange spreads such holes too far, and so can a hybrid on the same symmetric structure. A real crystal would probably trap them, on single anions or in bonds between two, and not be a magnetic metal."]}, "run_times": {"relaxation_and_ground_state": ["The learned potential PET-MAD, first guess at the structure, which DFT may not use (10 atoms): 13 s on 4 vCPUs (AMD EPYC).", "r²SCAN single point, 2 runs (10 atoms): 10 s (180 k-points, light settings) and 11 s (60 k-points, spin-polarised) on 4 vCPUs (AMD EPYC).", "r²SCAN single point, 18 runs (spin-polarised): from 7 s (10 atoms, 180 k-points, light settings) to 33 s (20 atoms, 256 k-points) on 16 vCPUs (AMD EPYC), summing to 4.5 min.", "r²SCAN relaxation, 2 runs (spin-polarised): 18 s (10 atoms, 6×6×6 k-mesh, 5 steps) and 29 s (20 atoms, 256 k-points, 4 steps) on 16 vCPUs (AMD EPYC).", "r²SCAN single point with band energies, 3 runs (10 atoms, 8×8×8 k-mesh, spin-polarised): from 17 s (bands at 15 k-points) to 28 s (bands at 400 k-points) on 16 vCPUs (AMD EPYC), summing to 64 s.", "Together these used 1.7 vCPU-hours."]}}